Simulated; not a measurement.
{"formula": "Eu2As2O7", "space_group": "P1", "property": "relaxed structure and formation energy", "method": {"name": "r²SCAN", "program": "dft", "known_error": "On oxides and halides in our tests, it missed measured formation enthalpies by 0.07 eV per atom and volumes by 1% on average. Its competing phases and elements may have used any of our builds. Put on one zero, their energies agreed within 0.13 meV per atom in nine of ten, but about one magnetic run in fifty ended in another state."}, "notes": ["A learned potential took the relaxation's first steps, and DFT finished it. No distortion of lower symmetry was looked for, except any that an order of spins or orbitals brings, so the crystal may be unstable against one.", "The hull is built from a list of measured and predicted phases of these elements, in the same method. Most of those were relaxed by a learned potential and then loosely by DFT, which in a few left the potential's cell as it was.", "The states at the Fermi level are averaged over about 0.1 eV.", "A label such as Eu1 counts that element's sites, in the structure's order.", "r²SCAN can make the volume of a compound of divalent Eu 5% too small. It also binds trivalent Eu too weakly, by about 0.6 eV for each Eu atom beyond its usual error, in our test against measurement.", "r²SCAN can choose the wrong magnetic order in a metal."], "caution": "Some of these results are doubtful; see the notes after them.", "structure": {"cell": {"a": 6.92, "b": 6.964, "c": 7.101, "alpha": 91.6, "beta": 93.43, "gamma": 115.02}, "sites": [["Eu", "1a", 0, 0, 0], ["Eu", "1a", 0.0067, 0.5379, 0.299], ["Eu", "1a", 0.4899, 0.1006, 0.3719], ["Eu", "1a", 0.5095, 0.6239, 0.6523], ["As", "1a", 0.0149, 0.4784, 0.8132], ["As", "1a", 0.0225, 0.0628, 0.503], ["As", "1a", 0.4658, 0.5602, 0.184], ["As", "1a", 0.5747, 0.1543, 0.8687], ["O", "1a", 0.0391, 0.6695, 0.9864], ["O", "1a", 0.0671, 0.9191, 0.3231], ["O", "1a", 0.1267, 0.6122, 0.6203], ["O", "1a", 0.213, 0.3692, 0.1619], ["O", "1a", 0.2743, 0.2391, 0.5757], ["O", "1a", 0.3727, 0.1455, 0.9895], ["O", "1a", 0.4304, 0.7389, 0.3332], ["O", "1a", 0.5129, 0.971, 0.6908], ["O", "1a", 0.5794, 0.6747, 0.9914], ["O", "1a", 0.6297, 0.4833, 0.3217], ["O", "1a", 0.7018, 0.3894, 0.7501], ["O", "1a", 0.7533, 0.1597, 0.044], ["O", "1a", 0.8697, 0.1812, 0.4198], ["O", "1a", 0.8937, 0.8991, 0.6697]], "relaxed_in": "r²SCAN", "before_relaxation": {"source": "a guess, made by putting other elements into another crystal's structure, and relaxing or resizing it with learned potentials", "space_group": "P1", "cell": {"a": 6.924, "b": 7.01, "c": 7.112, "alpha": 91.49, "beta": 92.67, "gamma": 114.49}, "sites": [["Eu", "1a", 0, 0, 0], ["Eu", "1a", 0.0081, 0.5475, 0.3057], ["Eu", "1a", 0.4888, 0.102, 0.364], ["Eu", "1a", 0.5065, 0.6241, 0.6502], ["As", "1a", 0.0098, 0.4779, 0.8193], ["As", "1a", 0.0225, 0.0717, 0.5009], ["As", "1a", 0.4613, 0.5591, 0.1855], ["As", "1a", 0.5722, 0.149, 0.8638], ["O", "1a", 0.0294, 0.669, 0.9879], ["O", "1a", 0.0692, 0.9258, 0.3238], ["O", "1a", 0.1257, 0.6111, 0.6259], ["O", "1a", 0.2111, 0.3668, 0.1714], ["O", "1a", 0.2741, 0.2446, 0.5718], ["O", "1a", 0.369, 0.1433, 0.9871], ["O", "1a", 0.4276, 0.7391, 0.3342], ["O", "1a", 0.5086, 0.9718, 0.6818], ["O", "1a", 0.566, 0.6715, 0.987], ["O", "1a", 0.6316, 0.488, 0.3212], ["O", "1a", 0.7021, 0.3872, 0.7507], ["O", "1a", 0.7421, 0.143, 0.0404], ["O", "1a", 0.8672, 0.1877, 0.4162], ["O", "1a", 0.8931, 0.9089, 0.6701]]}}, "values": {"formation_energy_eV_per_atom": -2.333, "energy_above_hull_meV_per_atom": 0, "cohesive_energy_eV_per_atom": 5.06, "band_gap_eV": 0.0, "states_at_fermi_level_per_eV_per_atom": 0.98, "unenhanced_sommerfeld_coefficient_mJ_per_K2_per_mol_of_atoms": 2.3, "density_g_per_cm3": 6.08, "volume_Å3_per_atom": 14.05, "magnetic_order": "ferromagnetic", "kind_of_order_is_decided_in_this_method": false, "net_moment_μB_per_formula_unit": 13.0, "dimensions_of_bonding": 3, "is_polar": true, "nearest_neighbours_Å": {"As–O": 1.66, "Eu–O": 2.35}, "neighbours": {"Eu1": "7 O at 2.35 to 2.83 Å [1 more O at 3.52 Å]", "Eu2 and Eu4": "8 O at 2.35 to 2.96 Å", "Eu3": "8 O at 2.38 to 2.97 Å [1 more O at 3.18 Å]", "As1": "3 O (1 at 1.71, 1 at 1.73 and 1 at 2.00 Å, the nearest two 106° apart)", "As2, As3 and As4": "4 O at 1.66 to 1.76 Å [AsO₄ tetrahedron, angles 99 to 119°]", "O1, O3, O4, O5, O8, O13 and O14": "1 As at 1.67 to 1.73 Å and 2 Eu at 2.35 to 2.61 Å", "O2 and O7": "1 As at 1.72 Å and 3 Eu at 2.38 to 2.65 Å", "O6 and O9": "1 As at 1.66 to 1.67 Å and 2 Eu (1 at 2.35 to 2.41 and 1 at 2.83 to 2.85 Å)", "O10": "1 As at 1.71 Å and 3 Eu (1 at 2.46, 1 at 2.49 and 1 at 2.82 Å)", "O11": "2 As at 1.76 and 2.00 Å (105° apart) and 1 Eu at 2.59 Å", "O12": "1 As at 1.69 Å and 3 Eu (1 at 2.43, 1 at 2.96 and 1 at 2.97 Å)"}, "shortest_distances_of_other_pairs_Å": {"Eu–As": 3.27, "Eu–Eu": 3.66}, "lowest_mixture_of_other_formulas": [{"formula": "EuAsO4", "space_group": "I4_1/a", "share_of_atoms": 0.436, "formation_energy_eV_per_atom": -2.302, "structure_is_by_analogy": true}, {"formula": "Eu2O(AsO4)", "space_group": "C2/c", "share_of_atoms": 0.291, "formation_energy_eV_per_atom": -2.647, "structure_is_by_analogy": true}, {"formula": "Eu2As4O9", "space_group": "P-1", "share_of_atoms": 0.273, "formation_energy_eV_per_atom": -1.99, "structure_is_by_analogy": true}], "energy_above_that_mixture_meV_per_atom": -15}, "notes_on_the_results": {"notes": ["Through its 7 to 8 O, each Eu shares a face with 0 to 1 Eu, edges with 4 Eu and 0 to 2 As, and corners with 1 Eu and 4 to 7 As. Through its 3 to 4 O, each As shares edges with 0 to 2 Eu, and corners with 5 to 7 Eu and 0 to 1 As (As–O–As 105°).", "The formation energy is relative to distorted bcc Eu (antiferromagnetic in r²SCAN), black As (not its usual form) and O₂ molecules.", "The EuAsO₄ in the mixture lies 9 meV per atom below a measured form, which is in space group I4_1/amd (COD 8103016).", "Learned potentials relaxed some other structures of this formula and put them higher, and DFT didn't calculate them, so one may still be lower.", "Its Eu has a moment of about 6 μB, which marks it as trivalent, or nearly so. The real trivalent ion has no moment in its ground state, since its orbital moment, which is left out here, cancels its spin. r²SCAN also puts its one empty majority-spin 4f level at or just above the Fermi level, which closes any real gap or makes it far too narrow.", "The magnetic order is undecided, since the lowest states are too close to rank with confidence.", "Any gap is under 0.05 eV. Its Fermi level lies less than 0.1 eV above a gap of about 0.4 eV, with 2 electrons between them for every 22 atoms, and less than 0.1 eV below a gap of about 2.2 eV, with 2 holes between them for every 22 atoms. r²SCAN puts europium's filled 4f states too high, which often closes a gap, and then makes its magnetic order unreliable. In that functional the crystal's electrons nearly fill whole bands, so the real one may well be a semiconductor."]}, "run_times": {"relaxation_and_ground_state": ["The learned potential PET-OMat, first guess at the structure, which DFT may not use (22 atoms): 12 s on 4 vCPUs (AMD EPYC).", "r²SCAN single point, 38 runs (spin-polarised): from 17 s (22 atoms, 64 k-points, light settings) to 19 min (44 atoms, 168 k-points) on 16 vCPUs, summing to 78 min.", "r²SCAN relaxation (22 atoms, 150 k-points, spin-polarised, 11 steps): 4.7 min on 16 vCPUs (Intel Xeon).", "r²SCAN single point with band energies, 2 runs (22 atoms, 336 k-points, spin-polarised): 2.5 min (bands at 29 k-points) and 6.6 min (bands at 409 k-points) on 16 vCPUs (AMD EPYC).", "Together these used 24 vCPU-hours."]}}